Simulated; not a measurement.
{"formula": "Ba2Ni3", "space_group": "P-3m1", "property": "a calculation that gave no result", "of": {"calculation": "the spins' linear response", "settings": {"transition": "Curie", "functional": "r2SCAN"}}, "method": {"name": "the spins' linear response, for the crystal as relaxed in r²SCAN+rVV10", "program": "dft"}, "caution": "The crystal's structure or ground state is in some doubt; see the notes after the results.", "structure": {"cell": {"a": 4.142, "c": 9.151}, "sites": [["Ba", "2d", "1/3", "2/3", 0.2684], ["Ni", "1a", 0, 0, 0], ["Ni", "2d", "1/3", "2/3", 0.9695]], "relaxed_in": "r²SCAN+rVV10", "starting_structure": "a calculated one from the Open Quantum Materials Database"}, "ground_state": {"method": "r²SCAN+rVV10", "program": "dft", "energy_above_hull_meV_per_atom": 0, "magnetic_order": "ferromagnetic", "kind_of_order_is_decided_in_this_method": false}, "notes_on_the_results": {"notes": ["The calculation in r²SCAN gave no ordering temperature. The response couldn't be completed, as happens where a moment dies on the finer mesh or the state is unstable, so there are no values.", "The remaining notes are on the crystal's structure and ground state.", "The magnetic order is undecided, since the lowest states are too close to rank with confidence. DFT often gives a metal weak moments that the real one lacks, so this one's may not be real."]}, "run_times": {"this_calculation": ["r²SCAN single point (5 atoms, 144 k-points, spin-polarised, light settings): 10 s on 4 vCPUs (AMD EPYC).", "r²SCAN single point with exchange couplings, stopped by an error (5 atoms, 882 k-points, spin-polarised): 2.6 min on 16 vCPUs (AMD EPYC).", "Together these used 43 vCPU-minutes."]}}